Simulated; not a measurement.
{"formula": "Ce2NCl2F", "space_group": "Ibam", "property": "magnetic ground state among collinear orders", "method": {"name": "r²SCAN+U (U = 1 eV on Ce)", "program": "dft", "known_error": "On oxides and halides of Ce and uranium we have tested it on only two measured magnets, which are too few to give its error."}, "notes": ["The moments are spins alone, and a site's is that within a sphere whose radius is about 0.4 of its atom's shortest bond.", "In our tests on UO₂, CeO₂ and CeF₃, the gap in r²SCAN+U was about 1 to 3 eV too narrow (against the measured gaps in Chen and Kaltsoyannis, J. Phys. Chem. C 126, 11426, 2022; Lukens et al., Chemical Science, 2023; and Itoh et al., Journal of Luminescence, 2009)."], "caution": "Some of these results are doubtful; see the notes after them.", "structure": {"cell": {"a": 5.887, "b": 13.796, "c": 5.86}, "sites": [["Ce", "8j", 0.2154, 0.0904, 0], ["N", "4a", 0, 0, 0.25], ["Cl", "8j", 0.2261, 0.3168, 0], ["F", "4b", 0.5, 0, 0.25]], "relaxed_in": "r²SCAN+U (U = 1 eV on Ce)", "starting_structure": "a calculated one, made by putting other elements into a structure from the Materials Project or the Crystallography Open Database and relaxing it with the learned potential PET-OMat"}, "values": {"magnetic_order": "antiferromagnetic", "kind_of_order_is_decided_in_this_method": false, "net_moment_μB_per_formula_unit": 0.0, "site_moments_μB": {"Ce": [0.94, -0.94]}, "list_of_orders": [{"order": "the ground state's order (spins opposed in all of the Ce–Ce pairs at 3.56 Å, all at 3.85 Å, none at 3.88 Å, all at 4.18 Å, none at 5.30 Å and none at 5.89 Å)", "energy_meV_per_magnetic_atom": -1.2}, {"order": "spins opposed in all of the Ce–Ce pairs at 3.56 Å, all at 3.85 Å, none at 3.88 Å, none at 4.18 Å, half at 5.30 Å and all at 5.89 Å", "energy_meV_per_magnetic_atom": -1.2}, {"order": "spins opposed in none of the Ce–Ce pairs at 3.56 Å, all at 3.85 Å, all at 3.88 Å, none at 4.18 Å, half at 5.30 Å and none at 5.89 Å", "energy_meV_per_magnetic_atom": -1.0}, {"order": "spins opposed in all of the Ce–Ce pairs at 3.56 Å, none at 3.85 Å, all at 3.88 Å, all at 4.18 Å, half at 5.30 Å and none at 5.89 Å", "energy_meV_per_magnetic_atom": -1.0}, {"order": "parallel spins", "energy_meV_per_magnetic_atom": 0}]}, "ground_state": {"method": "r²SCAN+U", "program": "dft", "energy_above_hull_meV_per_atom": 0}, "notes_on_the_results": {"notes": ["By their coarse meshes of k-points, the list's energies can be several meV off.", "The magnetic order is undecided, since the lowest states are too close to rank with confidence. One of them has a net moment of 1.0 μB per formula unit, and the values are for another. Spins are opposed in all of the Ce–Ce pairs at 3.56 Å and in all at 3.85 Å. The spins form (010) layers 2.5 to 4.4 Å apart, two up and two down.", "This is the lowest state found from 13 collinear starts. The list's distances and energies, per Ce, are from rougher runs with fewer k-points, on the structure relaxed from parallel spins. With the full k-points, and relaxed only where that promised a gain, this state lies 0.8 meV per Ce below parallel spins. Relaxing this order promised next to no gain, so its structure is the one to which the parallel start relaxed. In the rougher runs, an opposed order at −0.7 meV per Ce has a gap in r²SCAN+U that is 0.20 eV wider than parallel spins'. The list leaves out further states, from −0.8 up.", "The electrons with a U may settle in several states, and this is the lowest that a search found in this cell. The moment on Ce is the spin alone, without the orbital moment, which opposes the spin and is usually larger. A run that starts from free atoms' orbitals, with high parallel spins, ends instead in another insulating state. That lies 15 meV per atom above the lowest state that a search of the orbitals finds, with both on a starting guess that a learned potential had relaxed and DFT hadn't."]}}